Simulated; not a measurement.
{"formula": "TaRuAs", "space_group": "F-43m", "property": "refractive index and optical absorption", "method": {"name": "r²SCAN by independent particles, moved to HSE06's gap, without excitons, local fields, phonons or spin–orbit coupling", "program": "dft", "known_error": "In our tests on 54 crystals with direct gaps over 1.2 eV, it missed the refractive index measured below the gap by 3% on average, while Abbe numbers were about a quarter too high, and absorption near the edge was often only half the measured."}, "notes": ["The onsets share the error of HSE06's gap. In our tests on 13 compounds of Ru, Rh or Os without moments, to which it gave under 2.3 eV, HSE06's gap was always wider than the measured one, by 0.35 eV on average."], "caution": "Some of these results are doubtful; see the notes after them.", "values": {"refractive_index_at_long_wavelengths": 4.08, "electronic_permittivity": 16.7, "refractive_index_at_589_nm": 4.87, "abbe_number": null, "onset_of_direct_absorption_at_1_per_μm_eV": 1.94, "onset_above_band_gap_eV": 0.61, "onset_of_direct_absorption_at_10_per_μm_eV": 2.64, "direct_absorption_at_589_nm_per_μm": 1.5, "efficiency_of_an_ideal_solar_cell_0.5_μm_thick_by_direct_absorption_percent": 15.1}, "structure": {"cell": {"a": 5.934}, "sites": [["Ta", "4a", 0, 0, 0], ["Ru", "4c", 0.25, 0.25, 0.25], ["As", "4b", 0.5, 0.5, 0.5]], "relaxed_in": "r²SCAN", "starting_structure": "a calculated one from the Alexandria database"}, "ground_state": {"method": "r²SCAN", "program": "dft", "energy_above_hull_meV_per_atom": 0, "magnetic_order": "none"}, "notes_on_the_results": {"notes": ["Every transition is moved up by 0.41 eV, which makes the least direct gap 1.75 eV, as in HSE06. The band gap in HSE06 is 1.33 eV, and without phonons nothing is absorbed between the two.", "The transition across r²SCAN's least direct gap, at Γ, is allowed: its Kane energy 2|p|²/m is 1.95 eV, as a mean over polarisations. That is summed over the 3 transitions within about 0.03 eV of the lowest.", "Up to 9 eV, the mean ε₂, smoothed, has peaks of 29 at 2.9 eV, 26 at 3.4 eV and 27 at 5.2 eV.", "Light of 589 nm lies above the direct gap, so the index there is the real part of a complex one, which we haven't tested and which can change fast with the wavelength. The index rises by 1.1884 from 656 to 486 nm, for an Abbe number of 3.3, which doesn't count, since the crystal absorbs at or near those wavelengths.", "Sunlight (AM1.5G) offers 35.3 mA/cm² above the band gap of 1.33 eV, of which a film 500 nm thick on a mirror, with no reflection at its front, absorbs 16.2 by direct transitions. With only the radiative loss of a perfect absorber with that gap, a film's efficiency would be 15.1%. With so indirect a gap a real film also absorbs with a phonon's help, as silicon does, and could be far more efficient.", "Spin–orbit coupling, which is left out, narrows the least direct gap by 0.05 eV, and may move the onsets by as much.", "The remaining notes are on the crystal's structure and ground state.", "At its size, the gap in r²SCAN is typically 20 to 40% too narrow, by our tests, and can be under half the real one."]}, "run_times": {"this_property": ["HSE06 single point with band energies (3 atoms, 7×7×7 k-mesh, bands at 4 k-points): 11 s on 16 vCPUs (AMD EPYC).", "r²SCAN single point with independent-particle optics, 2 runs (3 atoms, 9×9×9 k-mesh): 9 s (1 k-point for the optics, 15 empty bands) and 26 s (22 empty bands) on 4 vCPUs (AMD EPYC).", "Together these used 5.3 vCPU-minutes."]}}